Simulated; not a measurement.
{"formula": "Sr2GeO4", "space_group": "Pna2_1", "property": "piezoelectric response", "method": {"name": "r²SCAN, from the Berry phases and stresses of strained cells, the Born charges and the vibrations at Γ, at 0 K", "program": "dft", "known_error": "In our tests of r²SCAN on three crystals like wurtzite, d₃₃ was 2 to 20% from the measured one, and a soft crystal's coefficients, or those whose electrons' and atoms' parts largely cancel, can be much further off."}, "notes": ["The coefficients are the independent ones of one domain, in Voigt's notation, with x along a and y in the plane of a and b. e is for a held strain, and d for a free crystal.", "The remaining notes are on the crystal's structure and ground state.", "The gap in r²SCAN is typically 20 to 30% too narrow, by our tests."], "values": {"largest_longitudinal_e_C_per_m2": 0.18, "largest_longitudinal_d_pC_per_N": 2.3, "largest_shear_d_pC_per_N": 5.6, "size_of_hydrostatic_d_pC_per_N": 0.4, "largest_longitudinal_g_mV_m_per_N": 21.1, "largest_thickness_coupling_k2_percent": 0.2, "largest_shear_thickness_coupling_k2_percent": 1.0, "largest_clamped_film_e31f_C_per_m2": 0.21, "largest_harvesting_figure_GPa": 0.4, "e_C_per_m2": {"e15": -0.2, "e24": 0.1, "e31": -0.01, "e32": -0.02, "e33": -0.09}, "d_pC_per_N": {"d15": -5.6, "d24": 2.2, "d31": 0.1, "d32": 0.2, "d33": -0.7}, "elastic_constants_GPa": {"C11": 165, "C12": 43.2, "C13": 48.1, "C22": 140, "C23": 61.2, "C33": 153, "C44": 44.1, "C55": 35.2, "C66": 45.8}}, "structure": {"cell": {"a": 14.306, "b": 5.877, "c": 9.936}, "sites": [["Sr", "4a", 0.0442, 0.2237, 0], ["Sr", "4a", 0.1209, 0.203, 0.3672], ["Sr", "4a", 0.1286, 0.728, 0.7721], ["Sr", "4a", 0.2035, 0.7088, 0.142], ["Ge", "4a", 0.0207, 0.2723, 0.6536], ["Ge", "4a", 0.2355, 0.7188, 0.486], ["O", "4a", 0.005, 0.0458, 0.7651], ["O", "4a", 0.0301, 0.4782, 0.2221], ["O", "4a", 0.0433, 0.7865, 0.0051], ["O", "4a", 0.1232, 0.82, 0.5186], ["O", "4a", 0.1364, 0.3313, 0.6134], ["O", "4a", 0.2025, 0.1444, 0.135], ["O", "4a", 0.2038, 0.4652, 0.9305], ["O", "4a", 0.2478, 0.5074, 0.3624]], "relaxed_in": "r²SCAN", "starting_structure": "a calculated one from the Materials Project"}, "ground_state": {"method": "r²SCAN", "program": "dft", "energy_above_hull_meV_per_atom": 0, "magnetic_order": "none"}, "notes_on_the_results": {"notes": ["The longitudinal e is largest in size along (x, y, z) = (0.76, 0.00, 0.65), at −0.18 C/m². Of that, +0.01 comes from the electrons with the atoms held, and −0.19 from the atoms' shifts, to which the vibration at 76 cm⁻¹ (56% Sr, 33% O and 11% Ge, by kinetic energy) gives −0.13.", "A plate's most nearly longitudinal thickness vibration has a coupling k² of up to 0.2%, with the plate's normal along (x, y, z) = (0.72, 0.00, 0.69). Along it, the static permittivity with the cell held is 12.1, and the stiffness against stretching is 139 GPa. A shear thickness vibration's k² is up to 1.0%, with the normal along a. Its motion is along (x, y, z) = (0.00, 0.00, 1.00), with an e of 0.20 C/m² in size and a stiffness at zero field of 35.2 GPa. The static permittivity along that normal is 12.2.", "In a film that its substrate holds in the plane, the transverse coefficient e₃₁,f, which is the charge on its faces for a stretch in the plane, is up to 0.21 C/m² in size, with the film's normal along (x, y, z) = (0.85, 0.00, 0.53). With that normal, e₃₁,f is +0.21 C/m² for a stretch along (x, y, z) = (−0.53, 0.00, 0.85), against +0.07 for one across that. Of the +0.21, −0.01 comes from the electrons with the atoms held, and +0.22 from the atoms' shifts, to which the vibration at 76 cm⁻¹ (56% Sr, 33% O and 11% Ge, by kinetic energy) gives +0.20. The harvesting figure e₃₁,f²/ε is up to 0.4 GPa, with the normal along (x, y, z) = (0.85, 0.00, 0.53), where the film's relative permittivity is 12.2.", "In size, the largest longitudinal d is 2.3 pC/N, along (x, y, z) = (0.79, 0.00, 0.62). The largest voltage coefficient g of a plate with electrodes on its faces, which is d over the free crystal's permittivity, both along its normal, is 21.1 mV m/N, along (x, y, z) = (0.79, 0.00, 0.62). The largest shear coefficient of any cut is 5.6 pC/N in size, with the field along a, and the shear in a plane that contains the field. The hydrostatic coefficient, which is the polarisation that an equal pressure on all sides gives, is 0.4 pC/N in size. For a field along the polar axis, in whichever sense gives the larger result, the least of the three principal strain coefficients is −0.2 pC/N. That is no further from zero than its error of 0.8 pC/N, so its sign isn't settled."]}, "run_times": {"this_property": ["r²SCAN DFPT Γ-point phonons, permittivity and Born charges with their ground state (56 atoms, 12 k-points, further k-points of its own for the field's response): 6.8 min on 16 vCPUs (AMD EPYC).", "r²SCAN single point with Berry-phase polarisation, 7 runs (56 atoms, 30 k-points): 3.6 to 4.6 min each on 16 vCPUs (AMD EPYC), summing to 29 min.", "Together these used 9.5 vCPU-hours."]}}